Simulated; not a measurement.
{"formula": "Zr4Ta2Ga3C3", "space_group": "C2/c", "property": "Bader charges", "method": {"name": "r²SCAN, with Bader's analysis of the density", "program": "our DFT code", "known_error": "In our tests on over 100 crystals, our DFT code's and VASP's mean charges of an element differed by 0.01 e in the median, and by about 0.3 e at most, in perchlorates, where our DFT code's match a calculation with all the electrons."}, "notes": ["A Bader charge is not an oxidation state: in a salt it's usually smaller, and in an alloy it also counts how the atoms share the space.", "Our own script averages the atoms' charges, and gives any maximum of the density on a bond between two like atoms of a non-metal or metalloid to those atoms.", "Electrons between the atoms, as in an electride, count as an atom's unless the density has a maximum there.", "The values leave out spin–orbit coupling."], "values": {"mean_charges_e": {"Zr": 1.64, "Ta": 1.33, "Ga": -0.97, "C": -2.11}, "mean_basin_volumes_Å3": {"Zr": 13.7, "Ta": 14.5, "Ga": 22.2, "C": 13.2}}, "structure": {"cell": {"a": 9.779, "b": 5.651, "c": 14.145, "beta": 103.37}, "sites": [["Zr", "8f", 0.1155, 0.0784, 0.0959], ["Zr", "8f", 0.2153, 0.0861, 0.4041], ["Ta", "8f", 0.059, 0.4141, 0.9189], ["Ga", "4e", 0, 0.8688, 0.25], ["Ga", "8f", 0.1431, 0.4398, 0.2485], ["C", "4c", 0.25, 0.25, 0], ["C", "8f", 0.0812, 0.2563, 0.5001]], "relaxed_in": "r²SCAN", "starting_structure": "a calculated one from the Open Quantum Materials Database"}, "ground_state": {"method": "r²SCAN", "program": "our DFT code", "energy_above_hull_meV_per_atom": 0, "magnetic_order": "none"}, "run_times": {"this_property": ["Our DFT code, r²SCAN single point with Bader charges (24 atoms, 243 k-points): 41 s on 16 vCPUs (Intel Xeon)."]}}